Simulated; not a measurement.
{"formula": "Na4Ba3As4", "space_group": "Immm", "property": "band gap", "method": {"name": "HSE06, without phonons or spin–orbit coupling, but for the values that name the coupling", "program": "dft", "known_error": "In our tests on 27 semiconductors to which it gave under 1 eV, HSE06 missed the measured gap by 0.2 eV on average."}, "notes": ["HSE06's band edges were sought on its k-mesh, at points where the ground state's bands lie at or near their edges, and where its own levels pointed to a narrower gap. So a place that symmetry doesn't fix is usually taken from those bands, and is only rough.", "Coordinates of k are in the reciprocal axes of the conventional cell."], "values": {"band_gap_eV": 0.54, "gap_type": "indirect", "valence_top_at": "zone-boundary point k = (0, 0, 1)", "conduction_bottom_at": "near k = (0, 0.48, 0)", "least_direct_gap_eV": 0.76, "least_direct_gap_at": "near k = (0, 0.46, 0)", "band_gap_with_spin_orbit_eV": 0.53}, "structure": {"cell": {"a": 4.912, "b": 7.613, "c": 16.196}, "sites": [["Na", "8l", 0, 0.2997, 0.3244], ["Ba", "2a", 0, 0, 0], ["Ba", "4j", 0.5, 0, 0.3727], ["As", "4h", 0, 0.1647, 0.5], ["As", "4i", 0, 0, 0.2086]], "relaxed_in": "r²SCAN+rVV10", "starting_structure": "a calculated one, made by putting other elements into a structure from the Materials Project or the Crystallography Open Database and relaxing it with the learned potential PET-OMat"}, "ground_state": {"method": "r²SCAN+rVV10", "program": "dft", "energy_above_hull_meV_per_atom": 0, "band_gap_eV": 0.21, "magnetic_order": "none"}, "notes_on_the_results": {"notes": ["The gap with spin–orbit coupling is HSE06's, less the 0.01 eV that the coupling takes from the gap in r²SCAN on this structure."]}, "run_times": {"this_property": ["HSE06 single point with band energies, 3 runs (11 atoms, 48 k-points): from 28 s (bands at 2 k-points) to 45 s (bands at 11 k-points) on 16 vCPUs, summing to 2.0 min.", "r²SCAN single point, 2 runs (11 atoms): 6 s (45 k-points) and 11 s (135 k-points) on 4 vCPUs (Intel Xeon).", "r²SCAN single point with band energies (11 atoms, 80 k-points, bands at 79 k-points): 9 s on 16 vCPUs (Intel Xeon).", "r²SCAN single point with band energies (11 atoms, 80 k-points, bands at 17 k-points): 27 s on 4 vCPUs (Intel Xeon).", "r²SCAN+SOC single point with band energies (11 atoms, 48 k-points, with a search for the band edges over many further k-points): 20 s on 16 vCPUs (Intel Xeon).", "Together these used 42 vCPU-minutes.", "Of these, the runs added for a study of the band edges with spin–orbit coupling (methods run: r²SCAN, r²SCAN+SOC) used 11 vCPU-minutes.", "A calculation may also rest on runs that weren't added for it."]}}